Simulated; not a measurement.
{"conductor": "Mo (bcc)", "grain_boundary": "asymmetric 52.2° boundary (3 -4 0)/(2 -11 10) (Σ75)", "guest": "O", "series": ["O at the asymmetric 52.2° boundary (3 -4 0)/(2 -11 10) (Σ75) of Mo (bcc)", "1.34 guests per nm² at the asymmetric 52.2° boundary (3 -4 0)/(2 -11 10) (Σ75) of Mo (bcc)"], "method_of_the_energies": "Plane-wave PAW DFT in our DFT code, at 0 K, without vibrations or spin–orbit coupling. The periodic cell has 298 atoms, and two boundaries about 16 Å apart, which an inversion makes alike. r²SCAN relaxed its atoms (to 0.015 eV/Å, on a coarser mesh, and without the program's test for saddles) and its third vector. The energies are single points on a mesh of 14 k-points in the whole zone, in a single layer along the normal, with a Gaussian smearing of 0.15 eV extrapolated to none, and with the search for lower electronic states on. Those in PBEsol and RPBE are on r²SCAN's structures, scaled evenly to each method's own bulk volume. The plane waves fade out smoothly around 540 eV in r²SCAN, 510 eV in PBEsol and 510 eV in RPBE. The segregation energy is the mean cost of moving a guest to the boundary from the perfect crystal, so a negative one favours the boundary. In the perfect crystal the guest has the lowest of 3 forms that r²SCAN relaxed, in holes that a learned potential proposed or in an atom's place. That cell is fixed, and has 144 sites and 64 k-points. Any of the host's atoms that are gained or lost count at the bulk's energy. The clean boundary has the same cutoffs and k-points.", "method_of_the_resistance": "Landauer transmission at zero bias between two semi-infinite perfect crystals, from plane-wave PAW DFT in our DFT code, in r²SCAN, PBEsol and LAK (the meta-GGA of Lebeda, Aschebrock and Kümmel), all on one structure. The junction's potential comes from a slab of 438 atoms, with about 15 Å or more of each crystal, k-points that span 38 Å or more, a Gaussian smearing of 0.1 eV and no search for lower electronic states. Each crystal's potential comes from a bulk run of its own. The plane waves fade out smoothly around 540 eV in r²SCAN, 510 eV in PBEsol and 570 eV in LAK. The conductance per area, G, is averaged over the electrons' energies at 300 K, with the atoms at rest, and is summed over 32 inequivalent k-points in r²SCAN, on a fixed mesh of 10×6. With G₁ and G₂ the perfect crystals' ballistic conductances, the specific resistance is 1/G − (1/G₁ + 1/G₂)/2, a formula that takes the arriving electrons' directions to be randomised. 1 fΩ m² is 10⁻¹⁵ Ω m². The junction is one boundary of the periodic cell, cut midway to the next on each side, and not relaxed again. The program's second, refined self-consistent run was left out.", "structure_found_by": "The clean boundary is the lowest that r²SCAN relaxed after a search on learned potentials. Each of its repeats was given 2 guests. 2 independent searches, and one more from their best, made 3,260 trials on the learned PET-MAD-XS, many with annealing, that varied the guests' places and the host's atoms. The learned PET-MAD ranked the best, and another learned potential annealed the lowest again. r²SCAN relaxed 9 candidates, and this is the lowest that ended soundly, as the relaxation's mesh ranked them. No larger repeat was tried, and the search kept the boundary to a layer about 10 Å thick. The host could rebuild, so the added resistance includes any change of the host's own form, and the segregation energy any gain that the clean boundary's search had missed.", "tests": "For three lone O and C atoms at such boundaries in Ru and Cu, finer meshes at the boundary changed the segregation energy by at most 0.025 eV (2.5%). A finer sum over k-points, with 15 Å of each crystal in place of 11, changed the added resistance by at most 3% of itself. Thicker grains weren't tested with a guest. Without one, grains about 1.7 times as thick changed the resistance by 7% in MoSi2, by 4% in Cu and by under 2% in seven other conductors. On 15 ordered grain boundaries in 11 conductors, 25 Å of each crystal in the slab changed the resistance by at most 0.5%. As a second code, SIESTA with TBtrans repeated 21 of our smaller general boundaries and faults in PBEsol, on the same structures and by the same formula. Of those, 9 had guests, and all were drawn at random. Our DFT code's whole resistance differed from SIESTA's by a median 0.9%, and by at most 19%.", "lab_check": "We found no usable measurement of what a known amount of an impurity adds to a boundary's resistance. On elemental metals' clean boundaries this method missed its lab check, as in earlier studies, since real polycrystals resisted up to several times as much. These energies haven't been compared with measurements.", "geometry": {"chosen": "At random, from the boundaries with unlike planes on the two sides that fit a small periodic cell, are turned by over 15° and lie over 10° from a symmetric one, leaving out those near Σ3 to Σ11. It stands for a general boundary, but isn't a draw from a real film's.", "lower grain": {"plane": "(3 -4 0)", "along_x": "[0 0 -1]"}, "upper grain": {"plane": "(2 -11 10)", "along_x": "[-1 -2 -2]"}, "disorientation_deg": 52.2, "that_smallest_equivalent_rotation's_axis_from_the_boundary's_normal_deg": 90, "sigma": 75, "largest_strain_of_either_grain_in_the_plane_percent": 0.0, "r²SCAN_lattice_constants_A": [3.151, 3.151, 3.151]}, "guests_per_nm2": 1.34, "segregation_energy_eV": {"r²SCAN": -2.73, "PBEsol": -2.68, "RPBE": -2.56}, "resistance": {"r²SCAN": {"specific_resistance_fOhm_m2": 1.0, "conductance_per_fOhm_m2": 0.5408, "perfect_crystal's_ballistic_conductance_per_fOhm_m2": {"lower grain": 1.19, "upper grain": 1.17}, "percent_of_channels_reflected": {"lower grain": 54.4, "upper grain": 53.7}, "percent_that_must_reflect_for_want_of_a_channel_at_the_same_wavevector_of_this_cell": {"lower grain": 6.0, "upper grain": 4.0}, "change_in_the_resistance_on_every_other_k_point_percent": -0.7}, "PBEsol": {"specific_resistance_fOhm_m2": 0.957, "conductance_per_fOhm_m2": 0.5621, "perfect_crystal's_ballistic_conductance_per_fOhm_m2": {"lower grain": 1.22, "upper grain": 1.21}, "percent_of_channels_reflected": {"lower grain": 54.1, "upper grain": 53.4}, "percent_that_must_reflect_for_want_of_a_channel_at_the_same_wavevector_of_this_cell": {"lower grain": 5.0, "upper grain": 4.0}, "change_in_the_resistance_on_every_other_k_point_percent": -0.1}, "LAK": {"specific_resistance_fOhm_m2": 1.06, "conductance_per_fOhm_m2": 0.516, "perfect_crystal's_ballistic_conductance_per_fOhm_m2": {"lower grain": 1.15, "upper grain": 1.13}, "percent_of_channels_reflected": {"lower grain": 54.9, "upper grain": 54.2}, "percent_that_must_reflect_for_want_of_a_channel_at_the_same_wavevector_of_this_cell": {"lower grain": 6.0, "upper grain": 4.0}, "change_in_the_resistance_on_every_other_k_point_percent": -0.6}}, "its_range_across_methods_as_percent_of_their_mean": 10.1, "resistivity_that_one_such_boundary_across_a_line_every_10_nm_would_add_uOhm_cm": {"r²SCAN": 10.0, "PBEsol": 9.57, "LAK": 10.6}, "the_clean_boundary": {"r²SCAN_energy_J_m2": 2.03, "specific_resistance_fOhm_m2": {"r²SCAN": 0.945, "PBEsol": 0.906, "LAK": 0.999}}, "added_resistance": {"fOhm_m2": {"r²SCAN": 0.056, "PBEsol": 0.05, "LAK": 0.059}, "as_percent_of_the_clean": {"r²SCAN": 5.9, "PBEsol": 5.6, "LAK": 5.9}, "agreement": "Every method has the resistance rise.", "fOhm_m2_on_every_other_k_point": {"r²SCAN": 0.052, "PBEsol": 0.05, "LAK": 0.055}}, "the_boundary": {"about": "In r²SCAN, against the perfect crystal with as many atoms. An atom is disturbed if its dozen or so nearest neighbours lie, as a root mean square, over 0.27 Å from their places on either side. Those counts, the distances and the holes are of the host's atoms alone. A guest's neighbours reach to 1.25 times its shortest bond to another element, allowing for the atoms' sizes.", "guests": [{"height_over_the_boundary's_plane_A": 0.2, "neighbours_A": [["Mo", 2.04], ["Mo", 2.07], ["Mo", 2.11], ["Mo", 2.13], ["Mo", 2.42]], "Voronoi_volume_A3": 11.3, "Bader_charge_e": -1.21}, {"height_over_the_boundary's_plane_A": 0.9, "neighbours_A": [["Mo", 2.09], ["Mo", 2.13], ["Mo", 2.17], ["Mo", 2.18], ["Mo", 2.26]], "Voronoi_volume_A3": 11.8, "Bader_charge_e": -1.23}], "the_guest_in_the_bulk": {"sort": "an added atom", "neighbours_A": [["Mo", 1.94], ["Mo", 1.94], ["Mo", 2.12], ["Mo", 2.2], ["Mo", 2.28], ["Mo", 2.42]], "Voronoi_volume_A3": 9.8, "Bader_charge_e": -1.28}, "with_the_guests": {"repeat's_area_A2": 148.9, "excess_volume_A3_per_A2": 0.29, "disturbed_atoms_per_nm2": 31.6, "thickness_of_their_layer_A": 5.3, "change_in_pairs_within_3.8_A_per_nm2": {"Mo–Mo": -10.7}, "shortest_distances_A": {"Mo–Mo": {"here": 2.47, "in_the_bulk": 2.73}}, "roomiest_hole's_distance_to_its_atoms_A": {"here": 2.3, "in_the_bulk": 1.76}}, "clean": {"repeat's_area_A2": 148.9, "excess_volume_A3_per_A2": 0.23, "disturbed_atoms_per_nm2": 31.6, "thickness_of_their_layer_A": 5.2, "change_in_pairs_within_3.8_A_per_nm2": {"Mo–Mo": -7.4}, "shortest_distances_A": {"Mo–Mo": {"here": 2.39, "in_the_bulk": 2.73}}, "roomiest_hole's_distance_to_its_atoms_A": {"here": 2.23, "in_the_bulk": 1.76}}}, "structure": {"repeat_in_the_plane_A": [[9.4523, 0.0, 0.0], [-3.1508, 15.7539, 0.0]], "lower_crystal": {"fills_the_heights_below_A": -0.158, "vectors_A": [[-3.1508, 0.0, 0.0], [0.0, -15.7539, 0.0], [1.5754, -2.2055, 0.3151]], "atoms_A": [["Mo", 1.575, 7.877, 0.0]]}, "atoms_between_A": [["Mo", 1.577, 7.877, -0.007], ["Mo", -1.575, 7.877, 0.0], ["Mo", 4.725, 7.877, 0.007], ["Mo", 0.024, 5.685, 0.295], ["Mo", 6.323, 5.687, 0.298], ["Mo", 3.172, 5.685, 0.3], ["Mo", 1.608, 3.478, 0.603], ["Mo", 4.759, 3.486, 0.605], ["Mo", 7.911, 3.479, 0.608], ["Mo", 0.01, 1.26, 0.92], ["Mo", 3.159, 1.258, 0.922], ["Mo", 6.314, 1.257, 0.926], ["Mo", 1.556, 14.805, 1.264], ["Mo", -1.601, 14.805, 1.264], ["Mo", 4.705, 14.805, 1.27], ["Mo", -0.042, 12.609, 1.589], ["Mo", 3.108, 12.601, 1.596], ["Mo", 6.257, 12.602, 1.601], ["Mo", 1.54, 10.378, 1.912], ["Mo", -1.61, 10.392, 1.912], ["Mo", 4.694, 10.39, 1.92], ["Mo", 0.006, 8.176, 2.219], ["Mo", 3.164, 8.177, 2.236], ["Mo", 6.301, 8.18, 2.239], ["Mo", 7.918, 6.003, 2.524], ["Mo", 1.621, 5.995, 2.529], ["Mo", 4.766, 5.999, 2.549], ["Mo", 6.354, 3.818, 2.79], ["Mo", 0.056, 3.814, 2.793], ["Mo", 3.203, 3.812, 2.797], ["Mo", 4.757, 1.574, 3.071], ["Mo", 7.905, 1.558, 3.091], ["Mo", 1.591, 1.563, 3.097], ["Mo", -0.058, 15.108, 3.477], ["Mo", 3.102, 15.105, 3.489], ["Mo", 6.24, 15.109, 3.502], ["Mo", 1.491, 12.944, 3.78], ["Mo", -1.658, 12.954, 3.793], ["Mo", 4.633, 12.972, 3.811], ["Mo", -0.072, 10.741, 4.074], ["Mo", 3.072, 10.712, 4.086], ["Mo", 6.225, 10.709, 4.096], ["Mo", -1.587, 8.5, 4.425], ["Mo", 1.622, 8.463, 4.444], ["Mo", 4.742, 8.469, 4.5], ["Mo", 0.097, 6.275, 4.789], ["Mo", 6.375, 6.302, 4.807], ["Mo", 3.24, 6.272, 4.836], ["Mo", 7.993, 4.094, 4.959], ["Mo", 4.845, 4.099, 5.007], ["Mo", 1.699, 4.11, 5.017], ["Mo", 3.253, 1.888, 5.145], ["Mo", 6.392, 1.886, 5.15], ["Mo", 0.077, 1.892, 5.184], ["Mo", 1.399, 15.422, 5.699], ["Mo", -1.808, 15.378, 5.816], ["Mo", 4.521, 15.404, 5.956], ["Mo", 2.909, 13.3, 6.082], ["Mo", 6.047, 13.26, 6.085], ["Mo", -0.201, 13.34, 6.093], ["Mo", 4.534, 11.054, 6.163], ["Mo", 1.408, 11.077, 6.184], ["Mo", -1.741, 11.159, 6.203], ["Mo", -0.027, 8.799, 6.456], ["Mo", 3.219, 8.816, 6.667], ["Mo", 6.305, 8.801, 6.776], ["Mo", 8.109, 6.407, 6.991], ["Mo", 4.909, 6.439, 7.133], ["Mo", 6.565, 4.273, 7.183], ["Mo", 1.854, 1.885, 7.191], ["Mo", 3.404, 4.19, 7.22], ["Mo", 5.059, 1.898, 7.233], ["Mo", 1.803, 6.583, 7.235], ["Mo", 0.297, 4.37, 7.271], ["Mo", 8.194, 2.151, 7.292], ["O", -1.436, 8.228, 7.911], ["Mo", 5.612, 11.027, 8.43], ["Mo", 1.453, 9.443, 8.43], ["Mo", 2.996, 11.637, 8.447], ["Mo", 0.348, 12.348, 8.472], ["Mo", -2.238, 13.171, 8.476], ["Mo", -1.258, 10.213, 8.482], ["Mo", 4.499, 13.878, 8.54], ["Mo", 1.876, 14.638, 8.546], ["O", 5.708, 7.703, 8.655], ["Mo", -0.756, 15.366, 8.708], ["Mo", 9.19, 0.254, 8.881], ["Mo", 6.498, 0.975, 9.168], ["Mo", 3.735, 1.856, 9.354], ["Mo", 1.108, 2.635, 9.423], ["Mo", 5.279, 4.064, 9.49], ["Mo", 7.944, 3.333, 9.526], ["Mo", 2.653, 4.843, 9.626], ["Mo", 0.01, 5.533, 9.673], ["Mo", 6.898, 6.21, 9.706], ["Mo", 4.238, 6.967, 9.939], ["Mo", 1.734, 7.654, 10.144], ["Mo", -0.817, 8.399, 10.245], ["Mo", 5.963, 9.136, 10.267], ["Mo", 3.423, 9.942, 10.433], ["Mo", 0.785, 10.699, 10.612], ["Mo", -1.839, 11.42, 10.666], ["Mo", 5.002, 12.161, 10.71], ["Mo", 2.36, 12.894, 10.763], ["Mo", -0.263, 13.642, 10.828], ["Mo", 6.548, 14.353, 10.928], ["Mo", 3.9, 15.048, 11.052], ["Mo", 4.396, 0.03, 11.189], ["Mo", 1.736, 0.765, 11.304], ["Mo", 8.56, 1.489, 11.421], ["Mo", 5.907, 2.238, 11.551], ["Mo", 3.277, 2.995, 11.662], ["Mo", 0.639, 3.721, 11.759], ["Mo", 7.452, 4.448, 11.829], ["Mo", 4.845, 5.208, 11.907], ["Mo", 2.206, 5.906, 12.062], ["Mo", -0.407, 6.636, 12.15], ["Mo", 6.442, 7.386, 12.246], ["Mo", 3.845, 8.122, 12.365], ["Mo", 1.233, 8.863, 12.516], ["Mo", -1.391, 9.585, 12.593], ["Mo", 5.472, 10.345, 12.706], ["Mo", 2.868, 11.087, 12.808], ["Mo", 0.227, 11.836, 12.91], ["Mo", -2.397, 12.569, 12.999], ["Mo", 4.422, 13.293, 13.089], ["Mo", 1.792, 14.025, 13.19], ["Mo", -0.848, 14.761, 13.289], ["Mo", 5.959, 15.483, 13.399], ["Mo", 6.481, 0.464, 13.512], ["Mo", 3.834, 1.197, 13.621], ["Mo", 1.196, 1.925, 13.733], ["Mo", 8.016, 2.666, 13.84], ["Mo", 5.391, 3.4, 13.946], ["Mo", 2.767, 4.136, 14.049], ["Mo", 0.127, 4.869, 14.157], ["Mo", 6.959, 5.608, 14.246], ["Mo", 4.352, 6.347, 14.353], ["Mo", 1.735, 7.076, 14.476], ["Mo", -0.886, 7.816, 14.572], ["Mo", 5.953, 8.557, 14.68], ["Mo", 3.344, 9.296, 14.795], ["Mo", 0.726, 10.036, 14.894], ["Mo", -1.899, 10.773, 15.005], ["Mo", 4.934, 11.509, 15.103], ["Mo", 2.312, 12.247, 15.208], ["Mo", -0.316, 12.979, 15.312], ["Mo", 6.506, 13.715, 15.409], ["Mo", 3.874, 14.442, 15.519], ["Mo", 1.236, 15.177, 15.621], ["Mo", 1.75, 0.153, 15.729]], "upper_crystal": {"fills_the_heights_above_A": 15.782, "vectors_A": [[-9.4523, 0.0, 0.0], [3.1508, -15.7539, 0.0], [-2.6256, 0.7352, 0.105]], "atoms_A": [["Mo", 1.75, 0.153, 15.729]]}}, "run_times": ["search for the boundary's low forms, on the learned potentials PET-MAD-XS and PET-MAD, 3 runs: 4,708 to 4,812 s each on 32 vCPUs (AMD EPYC, Intel Xeon).", "anneals by molecular dynamics, and relaxations with a learned potential, and not DFT (298 atoms): 514 s on one shared H100.", "r²SCAN relaxation of a form of the boundary, in our DFT code, 9 runs (298 atoms): 27 to 40 s each on one H200.", "r²SCAN single points of the grains' perfect crystals, in our DFT code, 2 runs (1 atoms): 7 to 11 s each on one H200.", "r²SCAN relaxation of the clean boundary, in our DFT code (294 atoms): 13 s on one H200.", "relaxations of the guest in the perfect crystal's holes, on the learned potential PET-MAD (145 atoms): 72 s on 32 vCPUs (AMD EPYC).", "r²SCAN relaxation of the guest in the perfect crystal, in our DFT code, 3 runs (144 to 145 atoms): 22 to 33 s each on one H200.", "r²SCAN single point of the perfect supercell, in our DFT code, 2 runs (144 atoms): 8 to 79 s each on one H200.", "r²SCAN single point of the guest in the perfect crystal, in our DFT code (145 atoms): 90 s on one H200.", "PBEsol relaxation of the bulk, in our DFT code (1 atoms): 7 s on 16 vCPUs (AMD EPYC).", "PBEsol single point of the guest in the perfect crystal, in our DFT code (145 atoms): 57 s on one H200.", "PBEsol single point of the perfect supercell, in our DFT code (144 atoms): 38 s on one H200.", "RPBE relaxation of the bulk, in our DFT code (1 atoms): 9 s on 16 vCPUs (AMD EPYC).", "RPBE single point of the guest in the perfect crystal, in our DFT code (145 atoms): 58 s on one H200.", "RPBE single point of the perfect supercell, in our DFT code (144 atoms): 38 s on one H200.", "r²SCAN single point of the bicrystal with its guests, in our DFT code (298 atoms): 164 s on one H200.", "PBEsol single point of the bicrystal with its guests, in our DFT code (298 atoms): 103 s on one H200.", "PBEsol single points of the grains' perfect crystals, in our DFT code (1 atoms): 12 s on one H200.", "RPBE single point of the bicrystal with its guests, in our DFT code (298 atoms): 99 s on one H200.", "RPBE single points of the grains' perfect crystals, in our DFT code (1 atoms): 12 s on one H200.", "r²SCAN single point of the bicrystal, in our DFT code (294 atoms): 154 s on one H200.", "PBEsol single point of the bicrystal, in our DFT code (294 atoms): 83 s on one H200.", "RPBE single point of the bicrystal, in our DFT code (294 atoms): 97 s on one H100.", "r²SCAN transmission in our DFT code, 2 runs (436 to 438 atoms): 521 to 533 s each on one H200.", "PBEsol transmission in our DFT code, 2 runs (436 to 438 atoms): 434 to 451 s each on one H200.", "LAK transmission in our DFT code, 2 runs (436 to 438 atoms): 541 to 591 s each on one H200.", "r²SCAN relaxation of the boundary with its guests taken out again, in our DFT code (294 atoms): 66 s on one H200."]}